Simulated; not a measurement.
{"material": "amorphous SiO₂/largely crystalline HfO₂ with an oxide layer of 75% Sr and 25% Ti", "family": "dipole layers between amorphous silica and largely crystalline hafnia", "design": {"dopant": "Ti", "codopant": "Sr", "share": 75}, "added_cations_1e14_per_cm2": {"Sr": 5.44, "Ti": 1.81}, "method": "Learned potentials made this structure. NEP89 quenched the two films, and PET-MAD relaxed them, and then, with every mass set to 25 u, melted the middle of the stack at 5000 K, held it at 3200 K for 4.5 ps, cooled it to 1400 K in 9 ps and then to 100 K, and relaxed it. r²SCAN at 500 eV (PAW, Γ point, dipole correction) then relaxed it for up to 12 steps, towards 0.12 eV/Å. Atoms tagged 0 stayed where the potentials put them, and those tagged 2 moved as one body. The undoped stacks' and crystalline oxides' values were calculated beforehand in the DFT code, with the same PAW files. A threshold shift is the vacuum step of a blank, which is the same stack with a layer of HfO₂, less this stack's.", "check_against_measurements": "This method missed its check: for six elements, differences between mean shifts were 0.32 V off, where 0.25 was allowed and predicting no change gives 0.44. That supports a large change's direction, and not its size. The other quantities are unchecked. Measured with Sr alone, in other stacks: the most negative of five caps of unknown dose (Kirsch et al., Applied Physics Letters, 2008), whose shifts were 0.25 to 0.6 V in size (Sivasubramani et al., VLSI Symposium 2007). Measured with Ti alone, in other stacks: about +0.25 V for 1 nm of its oxide (Maeng et al., Applied Physics Letters 96, 082905, 2010).", "limits": "There is no silicon channel, gate metal or fixed charge, and the layer was put at the interface by hand. The potentials have no explicit long-range electrostatics. PET-MAD's energies favour large dipoles more than r²SCAN's do, so it probably exaggerates differences between layers. The slab's free faces can set its gap. The melt's height is fixed by an assumed volume for each oxide, which the added thickness mostly repeats.", "note": "This is one small glass. Its step scatters from glass to glass by 0.6 to 1.2 V, depending on the layer, so only the mean of many is a prediction. A state's shares are as the DFT code divides it among the atoms, and another division would give other shares.", "zero_of_the_shifts": "The blank only adds HfO₂ to HfO₂, which should shift nothing, yet its vacuum step lies 0.26 ± 0.05 V from that of the stack with no layer, for an unknown cause. So the zero of these shifts is unsure by about that much, and those from the blank were mostly more negative than the measured ones.", "threshold_shift_of_all_cells_V": {"mean": -0.927, "standard_error": 0.08, "cells": 128, "mean_from_the_stack_with_no_layer": -0.662}, "r2SCAN": {"vacuum_step_hafnia_less_silica_eV": -0.931, "slab_gap_eV": 3.76, "highest_filled_state_shares": {"Si": 0.05, "O": 0.94, "Hf": 0.0, "Sr": 0.01, "Ti": 0.0}, "lowest_empty_state_shares": {"Si": 0.01, "O": 0.2, "Hf": 0.03, "Sr": 0.0, "Ti": 0.75}, "threshold_shift_V": -1.152, "largest_force_left_eV_per_angstrom": 0.069, "dopants": {"Sr": {"effective_coordination_number": 5.93, "oxygen_bond_angstrom": 2.568, "share_of_its_oxygens_on_Si": 0.59, "share_of_its_oxygens_on_Hf": 0.45}, "Ti": {"effective_coordination_number": 4.02, "oxygen_bond_angstrom": 1.837, "share_of_its_oxygens_on_Si": 0.33, "share_of_its_oxygens_on_Hf": 0.56}}, "Si_O_Si_bridges": 44, "oxygens_on_one_Si": 9, "O_O_bonds": 0}, "structure_from_the_learned_potentials": {"cell_angstrom": [10.5, 10.5, 29.0], "elements": "Si Si Si O O Si O Si O O O O O Si O Si O Si O O O Si O O Si O O O O O Si Si Si O Si Si O Si O O O O Si O Si O O O O O Si Si O O O Si Si O O O Si O O Si O O O O O O O O Hf O O O Hf O O O O O O O O O O O Hf Hf O O O O Hf O Hf Hf Hf Hf Hf O O O O Hf O Hf O Hf Hf O O O O Hf O O Hf O Hf Hf Hf O O Hf Hf O Hf Hf O O O O Hf O O O O O O O O O O O O Sr O Ti O O Sr Sr Sr O O Sr Sr Ti O O", "tags": "100000100111101010100010000011111100110000011010001111111110111101101000122212212212222111111221112121211212122211211122211221112212212111221221111111111111111111", "positions_angstrom": [[5.238, 5.941, 11.639], [4.351, 6.326, 8.977], [2.448, 8.462, 8.128], [2.838, 4.144, 6.288], [7.627, 9.33, 5.43], [5.653, 1.527, 7.878], [5.108, 0.794, 9.2], [7.677, 0.293, 6.125], [6.146, 0.677, 6.558], [1.215, 1.626, 12.168], [7.483, 8.915, 13.51], [4.003, 6.261, 10.559], [4.235, 8.72, 13.536], [7.079, 5.138, 6.231], [7.448, 9.111, 10.931], [1.261, 4.443, 6.538], [1.245, 3.61, 10.566], [0.442, 7.311, 6.479], [3.966, 9.932, 11.162], [1.574, 8.473, 6.745], [0.241, 3.421, 5.737], [9.214, 2.897, 6.053], [6.541, 3.405, 14.761], [8.537, 1.519, 5.394], [8.112, 7.9, 6.06], [5.745, 7.101, 8.819], [7.882, 7.853, 7.681], [10.353, 6.924, 7.93], [9.31, 4.367, 10.467], [8.727, 0.304, 12.21], [0.046, 7.563, 9.453], [8.785, 10.027, 10.71], [7.344, 7.978, 12.136], [0.526, 6.198, 10.268], [7.291, 6.694, 8.67], [4.309, 4.074, 6.967], [3.317, 0.63, 13.469], [7.472, 0.054, 13.277], [3.362, 9.729, 8.476], [4.557, 2.524, 7.279], [8.149, 4.062, 5.669], [8.451, 0.153, 7.543], [8.473, 1.536, 8.411], [9.795, 8.836, 10.203], [3.713, 0.209, 9.733], [7.405, 5.312, 7.822], [1.503, 8.335, 9.434], [3.285, 7.091, 8.042], [7.002, 2.208, 8.481], [9.685, 7.836, 5.626], [4.428, 10.095, 12.753], [8.111, 5.362, 11.248], [8.278, 6.541, 9.908], [4.449, 5.46, 12.942], [6.447, 5.144, 10.907], [7.49, 4.738, 14.297], [1.65, 0.479, 13.251], [8.941, 0.896, 9.838], [1.418, 3.56, 15.019], [4.376, 4.826, 8.401], [2.252, 2.438, 11.09], [5.858, 7.42, 11.939], [3.528, 2.95, 11.808], [0.318, 4.622, 9.729], [0.984, 4.418, 8.158], [2.55, 1.32, 9.914], [1.346, 9.466, 12.964], [9.368, 2.627, 7.651], [8.391, 6.753, 12.243], [7.318, 6.586, 5.496], [1.026, 5.926, 5.9], [5.529, 4.662, 6.041], [1.752, 9.844, 19.446], [4.139, 6.302, 21.784], [6.626, 1.056, 23.543], [4.139, 9.802, 21.785], [6.886, 2.777, 19.395], [6.668, 6.303, 21.586], [1.421, 6.298, 21.607], [5.459, 4.502, 19.903], [6.625, 4.554, 23.54], [3.826, 1.049, 23.603], [5.525, 0.995, 19.802], [9.066, 8.05, 23.606], [1.38, 4.549, 23.563], [6.626, 8.059, 23.536], [9.395, 2.796, 21.791], [8.0, 4.437, 19.317], [6.951, 9.734, 19.476], [4.32, 7.966, 18.333], [5.587, 8.049, 19.98], [0.288, 8.102, 19.967], [5.836, 6.318, 17.935], [6.668, 9.809, 21.582], [2.678, 6.3, 23.186], [9.153, 7.604, 16.278], [1.564, 6.427, 19.498], [4.318, 6.435, 14.811], [0.013, 1.047, 22.086], [9.456, 0.941, 18.302], [7.919, 9.801, 23.171], [0.53, 6.636, 17.855], [1.422, 9.801, 21.605], [8.073, 1.075, 19.767], [0.64, 4.577, 19.953], [2.677, 2.798, 23.186], [7.955, 4.381, 12.68], [0.01, 4.547, 22.089], [5.644, 9.649, 17.985], [7.918, 6.3, 23.173], [2.677, 9.8, 23.187], [9.395, 9.798, 21.789], [2.816, 8.15, 19.78], [0.248, 1.036, 19.948], [6.67, 2.799, 21.583], [1.477, 2.771, 19.452], [3.12, 1.624, 16.406], [8.306, 9.843, 17.853], [7.918, 2.797, 23.172], [3.826, 8.05, 23.602], [5.257, 4.552, 22.067], [4.474, 4.625, 17.893], [6.976, 6.104, 19.543], [1.423, 2.794, 21.604], [4.141, 2.801, 21.787], [9.674, 8.156, 18.042], [4.39, 0.879, 17.95], [8.919, 4.475, 14.987], [5.256, 8.054, 22.065], [5.258, 1.052, 22.066], [0.954, 0.897, 14.692], [1.382, 8.051, 23.563], [9.064, 4.547, 23.604], [8.041, 2.15, 17.398], [0.011, 8.05, 22.088], [8.072, 7.8, 19.291], [0.381, 9.865, 17.894], [4.48, 7.837, 16.23], [1.382, 1.051, 23.563], [9.068, 1.046, 23.605], [5.543, 2.807, 17.811], [9.396, 6.299, 21.794], [3.825, 4.551, 23.601], [5.6, 0.887, 16.053], [2.387, 6.835, 14.52], [3.139, 9.654, 17.808], [4.182, 4.823, 15.914], [2.539, 9.184, 15.458], [5.905, 0.35, 12.845], [6.934, 1.979, 15.913], [0.432, 2.308, 17.638], [6.588, 6.064, 14.591], [6.956, 8.357, 15.954], [9.721, 2.733, 13.332], [2.339, 7.516, 12.119], [2.87, 3.616, 18.428], [7.914, 0.951, 14.548], [0.293, 5.811, 15.629], [4.111, 3.052, 14.085], [1.47, 2.163, 16.045], [2.805, 1.111, 19.377], [3.246, 6.19, 18.375]]}, "structure_after_r2SCAN": {"cell_angstrom": [10.5, 10.5, 29.0], "elements": "Si Si Si O O Si O Si O O O O O Si O Si O Si O O O Si O O Si O O O O O Si Si Si O Si Si O Si O O O O Si O Si O O O O O Si Si O O O Si Si O O O Si O O Si O O O O O O O O Hf O O O Hf O O O O O O O O O O O Hf Hf O O O O Hf O Hf Hf Hf Hf Hf O O O O Hf O Hf O Hf Hf O O O O Hf O O Hf O Hf Hf Hf O O Hf Hf O Hf Hf O O O O Hf O O O O O O O O O O O O Sr O Ti O O Sr Sr Sr O O Sr Sr Ti O O", "tags": "100000100111101010100010000011111100110000011010001111111110111101101000122212212212222111111221112121211212122211211122211221112212212111221221111111111111111111", "positions_angstrom": [[5.372, 5.844, 11.563], [4.351, 6.326, 8.977], [2.448, 8.462, 8.128], [2.838, 4.144, 6.288], [7.627, 9.33, 5.43], [5.653, 1.527, 7.878], [5.14, 0.774, 9.19], [7.677, 0.293, 6.125], [6.146, 0.677, 6.558], [1.334, 1.528, 12.152], [7.628, 8.827, 13.463], [4.075, 6.213, 10.569], [4.347, 8.6, 13.445], [7.079, 5.138, 6.231], [7.494, 9.06, 10.887], [1.261, 4.443, 6.538], [1.273, 3.556, 10.575], [0.442, 7.311, 6.479], [4.065, 9.876, 11.117], [1.574, 8.473, 6.745], [0.241, 3.421, 5.737], [9.214, 2.897, 6.053], [6.825, 3.328, 14.653], [8.537, 1.519, 5.394], [8.112, 7.9, 6.06], [5.745, 7.101, 8.819], [7.882, 7.853, 7.681], [10.353, 6.924, 7.93], [9.347, 4.325, 10.316], [8.829, 0.219, 12.156], [0.062, 7.518, 9.456], [8.822, 9.989, 10.66], [7.469, 7.905, 12.081], [0.574, 6.156, 10.268], [7.291, 6.694, 8.67], [4.309, 4.074, 6.967], [3.45, 0.528, 13.4], [7.602, -0.03, 13.253], [3.362, 9.729, 8.476], [4.557, 2.524, 7.279], [8.149, 4.062, 5.669], [8.451, 0.153, 7.543], [8.473, 1.536, 8.411], [9.838, 8.82, 10.16], [3.754, 0.181, 9.727], [7.405, 5.312, 7.822], [1.526, 8.288, 9.438], [3.285, 7.091, 8.042], [7.002, 2.208, 8.481], [9.685, 7.836, 5.626], [4.552, 9.988, 12.702], [8.219, 5.314, 11.152], [8.352, 6.547, 9.85], [4.692, 5.267, 12.874], [6.567, 5.076, 10.785], [7.749, 4.653, 14.173], [1.793, 0.364, 13.215], [8.952, 0.882, 9.82], [1.878, 3.41, 14.824], [4.376, 4.826, 8.401], [2.311, 2.388, 11.069], [5.994, 7.309, 11.907], [3.62, 2.909, 11.718], [0.372, 4.582, 9.714], [0.984, 4.418, 8.158], [2.579, 1.277, 9.886], [1.439, 9.364, 12.922], [9.368, 2.627, 7.651], [8.538, 6.694, 12.16], [7.318, 6.586, 5.496], [1.026, 5.926, 5.9], [5.529, 4.662, 6.041], [2.301, 9.731, 19.241], [4.77, 6.179, 21.561], [7.257, 0.932, 23.32], [4.77, 9.678, 21.562], [7.494, 2.669, 19.168], [7.299, 6.179, 21.363], [2.052, 6.175, 21.384], [6.09, 4.367, 19.672], [7.256, 4.43, 23.317], [4.457, 0.925, 23.381], [6.118, 0.89, 19.545], [9.697, 7.926, 23.383], [2.011, 4.425, 23.34], [7.257, 7.935, 23.313], [10.026, 2.672, 21.569], [8.605, 4.327, 19.051], [7.518, 9.617, 19.248], [4.861, 7.851, 18.167], [6.195, 7.917, 19.764], [0.851, 7.992, 19.74], [6.426, 6.212, 17.687], [7.299, 9.686, 21.359], [3.308, 6.176, 22.964], [9.663, 7.396, 16.125], [2.148, 6.327, 19.285], [4.57, 6.336, 14.672], [0.644, 0.923, 21.863], [10.006, 0.834, 18.093], [8.55, 9.677, 22.948], [1.302, 6.714, 17.548], [2.053, 9.677, 21.383], [8.666, 0.962, 19.577], [1.24, 4.476, 19.708], [3.308, 2.674, 22.963], [8.116, 4.311, 12.551], [0.641, 4.423, 21.866], [6.196, 9.504, 17.772], [8.549, 6.176, 22.95], [3.308, 9.676, 22.964], [10.026, 9.674, 21.567], [3.384, 8.045, 19.6], [0.83, 0.897, 19.726], [7.301, 2.675, 21.361], [2.064, 2.651, 19.247], [3.511, 1.473, 16.262], [8.884, 9.718, 17.664], [8.549, 2.673, 22.95], [4.457, 7.926, 23.38], [5.888, 4.428, 21.844], [5.05, 4.511, 17.686], [7.563, 5.98, 19.309], [2.054, 2.67, 21.381], [4.772, 2.677, 21.565], [10.255, 8.063, 17.821], [4.894, 0.743, 17.752], [9.197, 4.372, 14.824], [5.887, 7.93, 21.842], [5.889, 0.928, 21.843], [1.142, 0.772, 14.674], [2.013, 7.927, 23.341], [9.695, 4.423, 23.381], [8.572, 2.012, 17.206], [0.642, 7.926, 21.866], [8.664, 7.658, 19.057], [0.961, 9.776, 17.622], [4.826, 7.694, 16.092], [2.013, 0.928, 23.34], [9.699, 0.922, 23.382], [6.162, 2.717, 17.534], [10.027, 6.175, 21.571], [4.456, 4.427, 23.378], [5.96, 0.788, 15.895], [2.627, 6.681, 14.424], [3.688, 9.548, 17.648], [4.52, 4.721, 15.774], [2.673, 8.974, 15.468], [6.028, 0.254, 12.827], [7.244, 1.962, 15.868], [0.923, 2.292, 17.496], [6.868, 5.979, 14.478], [7.413, 8.014, 15.861], [9.822, 2.554, 13.223], [2.38, 7.41, 12.088], [3.528, 3.422, 18.278], [8.149, 0.899, 14.445], [0.69, 5.539, 15.536], [4.405, 2.916, 13.94], [1.878, 2.04, 15.889], [3.362, 0.977, 19.219], [3.894, 6.017, 18.353]]}, "run_times": ["melt and quench of 2 cells with the learned potential PET-MAD, 64 runs (162 atoms): 2,042 to 5,028 s each on 4 vCPUs (AMD EPYC, Intel Xeon).", "r²SCAN relaxation, 128 runs (162 atoms): 118 to 1,230 s each on 16 vCPUs (AMD EPYC, Intel Xeon).", "HSE06 single point, 4 runs (162 atoms): 370 to 527 s each on 16 vCPUs (AMD EPYC)."]}